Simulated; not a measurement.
{"formula": "Cu3Ag2Al2", "space_group": "C2/m", "property": "plasma frequency and Fermi velocity", "method": {"name": "r²SCAN", "program": "The DFT code and BoltzTraP2 26.3.1", "known_error": "In our tests on 28 metals, its plasma frequencies missed the measured ones by 13% in the median and were mostly too high, most of all in the magnets Fe and FeSn, at 1.7 and 2.6 times the measured."}, "notes": ["BoltzTraP2 interpolated the bands from 4302 irreducible k-points. The sums over the Fermi surface are at 300 K, without spin–orbit coupling. The plasma frequency is Drude's, unscreened. All electrons are taken to have one mean free path λ, which isn't calculated. Correlations that make electrons heavier are left out."], "caution": "The crystal's structure or ground state is in some doubt; see the notes after the results.", "values": {"plasma_frequency_eV": 7.2, "rms_fermi_velocity_1e5_m_per_s": 10.5, "resistivity_times_mean_free_path_1e-16_ohm_m2": 10.4, "lowest_plasma_frequency_eV": 7.04, "highest_plasma_frequency_eV": 7.31, "resistivity_times_mean_free_path_along_best_axis_1e-16_ohm_m2": 10.1, "resistivity_times_mean_free_path_along_worst_axis_1e-16_ohm_m2": 11.0}, "structure": {"cell": {"a": 9.316, "b": 2.971, "c": 7.073, "beta": 94}, "sites": [["Cu", "2a", 0, 0, 0], ["Cu", "4i", 0.2992, 0, 0.8824], ["Ag", "4i", 0.1316, 0, 0.4128], ["Al", "4i", 0.4044, 0, 0.2534]], "relaxed_in": "r²SCAN", "starting_structure": "a calculated one from the Alexandria database"}, "ground_state": {"method": "r²SCAN", "program": "dft", "energy_above_hull_meV_per_atom": 69, "magnetic_order": "none"}, "notes_on_the_results": {"notes": ["The plasma frequency is 7.31 eV along c, 7.25 along b and 7.04 normal to the bc plane, with a root mean square of 7.20. On their own k-mesh, these sums have 0.25 states per eV and atom at the Fermi level.", "The resistivity times λ is 10.1 × 10⁻¹⁶ Ω m² along b, 10.2 at 18° from c and 11.0 at 18° from the normal to the bc plane, with a harmonic mean of 10.4.", "The remaining notes are on the crystal's structure and ground state.", "The crystal's relaxation moved far from the starting structure."]}, "run_times": {"this_property": ["r²SCAN single point with band energies, 11 runs (7 atoms, 432 k-points): from 5 s (bands at 214 k-points) to 14 s (bands at 1,076 k-points) on 16 vCPUs (AMD EPYC), summing to 2.1 min.", "BoltzTraP2, band interpolation and Boltzmann transport, 3 runs (7 atoms, 4 bands): from 7 s (214 irreducible k-points) to 15 s (1,527 irreducible k-points) on 4 vCPUs (AMD EPYC), summing to 32 s.", "BoltzTraP2, band interpolation and Boltzmann transport (7 atoms, 4 bands, 4,302 irreducible k-points): 47 s on 32 vCPUs (AMD EPYC).", "Together these used 61 vCPU-minutes."]}}